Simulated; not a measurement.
{"formula": "CaZr4(PO4)6", "space_group": "R-3", "property": "refractive index and optical absorption", "method": {"name": "r²SCAN by independent particles, moved to HSE06's gap, without excitons, local fields, phonons or spin–orbit coupling", "program": "dft", "known_error": "In our tests on 54 crystals with direct gaps over 1.2 eV, it missed the refractive index measured below the gap by 3% on average, while Abbe numbers were about a quarter too high, and absorption near the edge was often only half the measured."}, "notes": ["The onsets share the error of HSE06's gap. In our tests on 19 crystals other than halides to which it gave over 6 eV, HSE06 missed the measured gap, mostly an edge of absorption, by 0.65 eV on average, and was usually too narrow.", "Coordinates of k are in the reciprocal axes of the conventional cell.", "The remaining notes are on the crystal's structure and ground state.", "The gap in r²SCAN is typically 20 to 30% too narrow, by our tests."], "values": {"refractive_index_at_long_wavelengths": 1.66, "electronic_permittivity": 2.74, "refractive_index_at_589_nm": 1.67, "refractive_index_at_589_nm_by_polarisation": {"across c": 1.67, "along c": 1.68}, "birefringence_at_long_wavelengths": 0.008, "birefringence_at_589_nm": 0.008, "abbe_number": 49, "onset_of_direct_absorption_at_1_per_μm_eV": 6.31, "onset_above_band_gap_eV": 0.11, "onset_of_direct_absorption_at_10_per_μm_eV": 6.64, "direct_absorption_at_589_nm_per_μm": 0, "efficiency_of_an_ideal_solar_cell_0.5_μm_thick_by_direct_absorption_percent": 0.0}, "structure": {"cell": {"a": 8.857, "c": 22.641}, "sites": [["Ca", "3a", 0, 0, 0], ["Zr", "6c", 0, 0, 0.1485], ["Zr", "6c", 0, 0, 0.3613], ["P", "18f", 0.0109, 0.293, 0.7469], ["O", "18f", 0.0086, 0.1964, 0.8036], ["O", "18f", 0.0131, 0.8302, 0.917], ["O", "18f", 0.0406, 0.2132, 0.4096], ["O", "18f", 0.042, 0.2088, 0.6932]], "relaxed_in": "r²SCAN", "starting_structure": "a calculated one from the Materials Project"}, "ground_state": {"method": "r²SCAN", "program": "dft", "energy_above_hull_meV_per_atom": 0, "magnetic_order": "none"}, "notes_on_the_results": {"notes": ["Every transition is moved up by 1.23 eV, which makes the least direct gap 6.22 eV, as in HSE06. That is also its band gap, to within 0.02 eV.", "The transition across r²SCAN's least direct gap, at the zone-boundary point k = (0, 0, 1.5), is forbidden or nearly so: its Kane energy 2|p|²/m is under 0.01 eV. The first transition at that point whose mean Kane energy is 1 eV or more lies 0.91 eV higher.", "The polarisations' onsets lie close together: their spread, from where one reaches 1 per μm to where all do, is 0.03 eV.", "Up to 13 eV, the mean ε₂, smoothed, has peaks of 4.0 at 7.4 eV, 1.8 at 8.8 eV, 2.7 at 11.2 eV and 2.9 at 12.5 eV."]}, "run_times": {"this_property": ["HSE06 single point with band energies (35 atoms, 16 k-points, bands at 1 k-point): 30 s on 16 vCPUs (AMD EPYC).", "r²SCAN single point with independent-particle optics, 2 runs (35 atoms, 50 k-points): 16 s (1 k-point for the optics, 93 empty bands) and 3.5 min (133 empty bands) on 16 vCPUs.", "Together these used 68 vCPU-minutes."]}}